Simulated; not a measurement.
{"formula": "Ag3BeF5", "space_group": "I4/mcm", "property": "band gap under pressure", "method": {"name": "r²SCAN, from cells of slightly less and more volume with the shape and atoms relaxed, at 0 K", "program": "dft", "known_error": "In our tests of r²SCAN on nine mostly stiff crystals without moments, the gap's dE/d ln V was on average 1.0 eV from the measured one and its dE/dP 7 meV per GPa, though a soft crystal's error per GPa can be many times that."}, "notes": ["The remaining notes are on the crystal's structure and ground state.", "r²SCAN puts Cu's and Ag's filled d levels too high, so such a compound's gap is typically 1 to 2 eV too narrow, and can close."], "caution": "Some of these results are doubtful; see the notes after them.", "structure": {"cell": {"a": 6.375, "c": 11.058}, "sites": [["Ag", "4a", 0, 0, 0.25], ["Ag", "8h", 0.1643, 0.6643, 0], ["Be", "4b", 0, 0.5, 0.25], ["F", "4c", 0, 0, 0], ["F", "16l", 0.1377, 0.6377, 0.3338]], "relaxed_in": "r²SCAN", "starting_structure": "a calculated one from the Alexandria database"}, "values": {"gap_slope_with_pressure_meV_per_GPa": -4.3, "gap_slope_with_log_volume_eV": 0.31, "least_direct_gap_slope_with_log_volume_eV": 0.31, "hydrostatic_bulk_modulus_GPa": 71.7}, "ground_state": {"method": "r²SCAN", "program": "dft", "energy_above_hull_meV_per_atom": 2, "band_gap_eV": 1.31, "magnetic_order": "none"}, "notes_on_the_results": {"notes": ["With 2% less and more volume (steps of 0.02 in ln V), and the shape and atoms relaxed, the pressure changes by +1.51 and −1.36 GPa, which is a bulk modulus of 71.7 GPa. Each 1% of volume changes a by 0.31% and c by 0.37%.", "The r²SCAN gap changes by −6 meV when squeezed and by +7 meV when stretched, so dE/d ln V is 0.31 eV and dE/dP is −4.3 meV per GPa.", "The gap stays direct, so the least direct gap has nearly the same slope.", "A slope of under 1 eV in the volume is within the method's error, so even its sign is unsure."]}, "run_times": {"this_property": ["r²SCAN relaxation in a fixed cell, 7 runs (18 atoms, 200 k-points): from 7 s to 17 s (both of those: 3 steps) on 16 vCPUs (Intel Xeon), summing to 76 s.", "r²SCAN single point with band energies, 3 runs (18 atoms): from 15 s (36 k-points, bands at 31 k-points) to 16 s (36 k-points, bands at 37 k-points) on 4 vCPUs (Intel Xeon), summing to 47 s.", "Together these used 23 vCPU-minutes."]}}